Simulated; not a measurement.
{"formula": "Ta3Mo2", "space_group": "R-3m", "property": "relaxed structure and formation energy", "method": {"name": "r²SCAN", "program": "dft", "known_error": "On alloys and other crystals with few anions or none in our tests, it missed measured formation enthalpies by 0.05 eV per atom and volumes by 1.5% on average. Its competing phases and elements may have used any of our builds. Put on one zero, their energies agreed within 0.13 meV per atom in nine of ten, but about one magnetic run in fifty ended in another state."}, "notes": ["A learned potential took the relaxation's first steps, and DFT finished it. No distortion of lower symmetry was looked for, except any that an order of spins or orbitals brings, so the crystal may be unstable against one.", "The values with spin–orbit coupling rest on a further run, with no atom moved. All the others leave it out.", "The hull is built from a list of measured and predicted phases of these elements, in the same method. Most of those were relaxed by a learned potential and then loosely by DFT, which in a few left the potential's cell as it was.", "In our tests the cohesive energies of 22 transition metals missed by 0.4 eV per atom on average, and a compound carries its elements' errors in proportion.", "The states at the Fermi level are averaged over about 0.1 eV.", "A label such as Ta1 counts that element's sites, in the structure's order.", "The formation energy is relative to bcc Ta and bcc Mo."], "values": {"formation_energy_eV_per_atom": -0.177, "energy_above_hull_meV_per_atom": 0, "cohesive_energy_eV_per_atom": 7.2, "band_gap_eV": 0.0, "states_at_fermi_level_per_eV_per_atom": 0.74, "unenhanced_sommerfeld_coefficient_mJ_per_K2_per_mol_of_atoms": 1.74, "density_g_per_cm3": 14.41, "volume_Å3_per_atom": 16.93, "magnetic_order": "none", "formation_energy_with_spin_orbit_eV_per_atom": -0.182, "band_gap_with_spin_orbit_eV": 0.0, "states_at_fermi_level_with_spin_orbit_per_eV_per_atom": 0.73, "dimensions_of_bonding": 3, "is_polar": false, "nearest_neighbours_Å": {"Ta–Mo": 2.74}, "neighbours": {"Ta1": "6 Mo at 2.80 Å and 8 Ta (2 at 2.96 and 6 at 3.18 Å)", "Ta2": "7 Mo (3 at 2.74, 1 at 2.80 and 3 at 3.27 Å) and 7 Ta (3 at 2.86, 1 at 2.96 and 3 at 3.18 Å)", "Mo": "10 Ta (3 at 2.74, 4 at 2.80 and 3 at 3.27 Å) and 4 Mo (1 at 2.78 and 3 at 3.28 Å)"}, "lowest_mixture_of_other_formulas": [{"formula": "Ta5Mo3", "space_group": "P4/mmm", "share_of_atoms": 0.8, "formation_energy_eV_per_atom": -0.17, "structure_is_from": "OQMD"}, {"formula": "TaMo", "space_group": "Pm-3m", "share_of_atoms": 0.2, "formation_energy_eV_per_atom": -0.199, "structure_is_from": "OQMD"}], "energy_above_that_mixture_meV_per_atom": -1}, "structure": {"cell": {"a": 4.53, "c": 14.287}, "sites": [["Ta", "3a", 0, 0, 0], ["Ta", "6c", 0, 0, 0.207], ["Mo", "6c", 0, 0, 0.4029]], "relaxed_in": "r²SCAN", "before_relaxation": {"source": "a calculated one from the Alexandria database", "space_group": "R-3m", "cell": {"a": 4.567, "c": 14.248}, "sites": [["Ta", "3a", 0, 0, 0], ["Ta", "6c", 0, 0, 0.2066], ["Mo", "6c", 0, 0, 0.4027]]}}, "notes_on_the_results": {"notes": ["Another structure of this formula, one from Alexandria in space group I4/mmm, lies 2 meV per atom above the crystal, which counts as a tie, and has nearly the same volume.", "The relaxed crystal is itself among the listed phases, one from Alexandria.", "No lower state came from starting with parallel or opposed spins."]}, "run_times": {"relaxation_and_ground_state": ["The learned potential PET-MAD, first guess at the structure, which DFT may not use (5 atoms): 10 s on 4 vCPUs (Intel Xeon).", "r²SCAN single point, 10 runs: from 8 s (5 atoms, 432 k-points, light settings) to 24 s (10 atoms, 256 k-points, spin-polarised, light settings) on 4 vCPUs (Intel Xeon), summing to 2.3 min.", "r²SCAN single point, 2 runs (10 atoms, spin-polarised, light settings): 13 s (216 k-points) and 14 s (256 k-points) on 16 vCPUs (Intel Xeon).", "r²SCAN relaxation (5 atoms, 448 k-points, 8 steps): 18 s on 4 vCPUs (Intel Xeon).", "r²SCAN single point with band energies (5 atoms, 675 k-points, bands at 292 k-points): 21 s on 4 vCPUs (Intel Xeon).", "r²SCAN single point with density of states (5 atoms, 245 k-points, 1,960-point k-mesh for the density of states): 13 s on 4 vCPUs (Intel Xeon).", "r²SCAN+SOC single point with density of states (5 atoms, 245 k-points, 1,960-point k-mesh for the density of states): 24 s on 16 vCPUs (Intel Xeon).", "Together these used 27 vCPU-minutes."]}}